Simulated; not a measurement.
{"material": "amorphous SiO₂/largely crystalline HfO₂ with an oxide layer of 75% Ce and 25% Al", "family": "dipole layers between amorphous silica and largely crystalline hafnia", "design": {"dopant": "Al", "codopant": "Ce", "share": 75}, "added_cations_1e14_per_cm2": {"Al": 1.81, "Ce": 5.44}, "method": "Learned potentials made this structure. NEP89 quenched the two films, and PET-MAD relaxed them, and then, with every mass set to 25 u, melted the middle of the stack at 5000 K, held it at 3200 K for 4.5 ps, cooled it to 1400 K in 9 ps and then to 100 K, and relaxed it. r²SCAN at 500 eV (PAW, Γ point, dipole correction) then relaxed it for up to 12 steps, towards 0.12 eV/Å. Atoms tagged 0 stayed where the potentials put them, and those tagged 2 moved as one body. The undoped stacks' and crystalline oxides' values were calculated beforehand in the DFT code, with the same PAW files. A threshold shift is the vacuum step of a blank, which is the same stack with a layer of HfO₂, less this stack's.", "check_against_measurements": "This method missed its check: for six elements, differences between mean shifts were 0.32 V off, where 0.25 was allowed and predicting no change gives 0.44. That supports a large change's direction, and not its size. The other quantities are unchecked. Measured with Al alone, in other stacks: +40 mV for each 10¹⁴/cm² (Suarez-Segovia et al., IEEE Electron Device Letters), and +0.12 V for 0.56 nm of its oxide (Zheng et al., IEEE Transactions on Electron Devices, 2022). No measured shift was compared for Ce.", "limits": "There is no silicon channel, gate metal or fixed charge, and the layer was put at the interface by hand. The potentials have no explicit long-range electrostatics. PET-MAD's energies favour large dipoles more than r²SCAN's do, so it probably exaggerates differences between layers. The slab's free faces can set its gap. The melt's height is fixed by an assumed volume for each oxide, which the added thickness mostly repeats.", "note": "This is one small glass. Its step scatters from glass to glass by 0.6 to 1.2 V, depending on the layer, so only the mean of many is a prediction. A state's shares are as the DFT code divides it among the atoms, and another division would give other shares.", "zero_of_the_shifts": "The blank only adds HfO₂ to HfO₂, which should shift nothing, yet its vacuum step lies 0.26 ± 0.05 V from that of the stack with no layer, for an unknown cause. So the zero of these shifts is unsure by about that much, and those from the blank were mostly more negative than the measured ones.", "threshold_shift_of_all_cells_V": {"mean": -0.369, "standard_error": 0.062, "cells": 121, "mean_from_the_stack_with_no_layer": -0.102}, "r2SCAN": {"vacuum_step_hafnia_less_silica_eV": 0.196, "slab_gap_eV": 0.351, "highest_filled_state_shares": {"Si": 0.0, "O": 0.95, "Hf": 0.05, "Ce": 0.0, "Al": 0.0}, "lowest_empty_state_shares": {"Si": 0.0, "O": 0.03, "Hf": 0.0, "Ce": 0.97, "Al": 0.0}, "threshold_shift_V": -1.812, "largest_force_left_eV_per_angstrom": 0.073, "dopants": {"Al": {"effective_coordination_number": 3.96, "oxygen_bond_angstrom": 1.772, "share_of_its_oxygens_on_Si": 0.38, "share_of_its_oxygens_on_Hf": 0.38}, "Ce": {"effective_coordination_number": 5.25, "oxygen_bond_angstrom": 2.25, "share_of_its_oxygens_on_Si": 0.42, "share_of_its_oxygens_on_Hf": 0.61}}, "Si_O_Si_bridges": 41, "oxygens_on_one_Si": 14, "O_O_bonds": 0}, "structure_from_the_learned_potentials": {"cell_angstrom": [10.5, 10.5, 29.0], "elements": "Si O Si O O O O O O Si O O O O Si Si O Si O Si O O O O Si O Si Si O O Si O O Si Si Si O O O Si O Si O O O Si Si Si Si O O O O O O O O O O O Si Si O O Si O O Si O O O O Hf O O O O O O O O O O O Hf Hf Hf O Hf O O O O O Hf Hf O O Hf O Hf O O O Hf O O O O Hf Hf O O Hf O O O O Hf Hf O O Hf Hf O O Hf O O Hf O O O Hf Hf O O O Hf O Hf O Hf O O O O O Ce Ce Ce O O O Ce O Al O O O O O Ce O Ce O Al", "tags": "11101010110010101110000110000110000010011010110111100110111000100001110011112122211211121222111221212222121122212221211121121112211112211221222211111111111111111111111", "positions_angstrom": [[8.917, 6.374, 12.369], [10.453, 0.633, 10.038], [2.378, 6.816, 13.428], [9.895, 1.526, 6.069], [3.588, 4.392, 15.865], [2.95, 8.216, 5.347], [2.098, 7.12, 11.832], [3.954, 6.67, 8.772], [3.254, 1.688, 15.04], [3.483, 1.542, 13.446], [7.539, 0.433, 5.3], [5.524, 9.154, 5.272], [10.218, 6.089, 11.403], [8.316, 4.594, 7.712], [9.695, 9.704, 10.454], [4.426, 3.384, 8.595], [3.227, 2.917, 12.615], [7.044, 5.145, 8.635], [1.756, 2.226, 10.501], [0.412, 2.685, 6.612], [1.203, 8.597, 7.258], [1.874, 0.763, 8.236], [1.94, 2.366, 6.195], [5.025, 1.085, 13.132], [7.922, 3.757, 11.434], [10.326, 4.081, 6.047], [7.068, 9.426, 5.742], [8.041, 10.284, 8.342], [0.317, 2.795, 8.241], [5.424, 8.583, 9.958], [2.871, 3.288, 11.097], [9.375, 7.399, 7.292], [2.1, 6.208, 6.841], [9.219, 7.242, 5.675], [4.06, 9.236, 6.001], [2.875, 1.327, 7.046], [4.224, 3.142, 10.198], [3.12, 4.274, 8.266], [8.546, 5.795, 5.35], [6.593, 1.649, 13.165], [7.978, 7.568, 11.808], [1.636, 7.568, 6.068], [6.487, 6.709, 8.396], [5.764, 4.244, 8.241], [7.466, 4.674, 10.136], [4.498, 5.395, 14.882], [8.265, 1.59, 6.177], [5.122, 7.765, 8.605], [1.27, 6.055, 10.942], [5.818, 4.603, 14.455], [8.075, 9.958, 9.946], [0.289, 7.352, 5.142], [3.415, 0.221, 6.002], [9.229, 2.811, 11.277], [2.468, 8.239, 14.173], [9.588, 9.929, 8.006], [6.732, 2.789, 11.995], [3.781, 5.997, 13.558], [9.851, 9.738, 12.023], [7.849, 1.303, 7.756], [10.303, 8.498, 8.056], [2.657, 5.803, 8.316], [1.434, 6.183, 9.322], [7.112, 9.356, 7.374], [8.732, 4.411, 6.168], [4.313, 8.902, 7.552], [8.168, 8.371, 5.14], [0.934, 1.637, 9.219], [1.251, 5.808, 13.99], [10.348, 8.404, 9.692], [4.19, 2.051, 7.692], [7.878, 3.098, 5.676], [4.107, 10.107, 17.98], [6.186, 3.818, 17.202], [2.545, 6.381, 18.029], [0.728, 1.56, 16.312], [0.842, 4.372, 23.858], [2.316, 3.679, 18.375], [4.344, 4.372, 23.859], [0.844, 9.621, 23.859], [9.596, 1.962, 21.849], [4.248, 0.76, 20.16], [10.214, 3.096, 14.053], [7.844, 9.62, 23.858], [6.087, 7.405, 19.78], [2.274, 2.801, 16.463], [6.077, 1.953, 19.704], [4.345, 9.62, 23.859], [2.634, 7.364, 19.811], [6.095, 9.938, 22.039], [6.092, 1.965, 21.85], [9.595, 9.937, 22.038], [1.15, 5.863, 20.212], [7.362, 8.475, 16.261], [10.192, 4.931, 14.814], [2.593, 8.47, 23.43], [4.341, 7.18, 23.796], [0.806, 4.338, 16.356], [9.595, 3.221, 23.432], [4.718, 9.456, 16.268], [4.344, 5.805, 22.329], [7.846, 4.371, 23.86], [7.846, 7.179, 23.799], [4.346, 1.931, 23.806], [0.858, 5.197, 18.36], [2.594, 4.69, 22.04], [6.162, 8.436, 13.875], [4.37, 6.08, 20.176], [9.595, 4.685, 22.036], [6.094, 3.22, 23.432], [9.595, 8.47, 23.43], [7.826, 0.796, 20.176], [0.844, 7.179, 23.803], [4.346, 0.558, 22.333], [2.588, 7.216, 21.845], [5.908, 0.742, 18.079], [0.845, 1.93, 23.805], [4.888, 6.631, 15.865], [9.335, 1.896, 15.734], [0.298, 8.5, 17.818], [2.596, 1.968, 21.851], [8.211, 0.212, 15.74], [9.42, 1.986, 19.589], [2.594, 3.222, 23.434], [0.855, 1.394, 19.996], [7.428, 0.301, 12.79], [2.762, 2.141, 19.715], [6.096, 4.688, 22.041], [6.095, 7.213, 21.847], [7.674, 10.161, 17.691], [7.696, 6.076, 20.18], [9.964, 3.865, 18.968], [7.59, 3.294, 19.682], [7.846, 0.555, 22.332], [0.844, 5.807, 22.329], [9.516, 9.813, 18.289], [4.555, 3.303, 19.59], [7.844, 1.929, 23.801], [0.846, 0.558, 22.332], [1.234, 8.654, 19.537], [7.846, 5.804, 22.33], [9.598, 7.213, 21.847], [6.094, 8.47, 23.429], [2.595, 9.942, 22.042], [8.542, 4.077, 15.907], [3.077, 1.382, 17.826], [4.257, 8.542, 19.257], [10.474, 8.739, 15.718], [0.018, 1.487, 12.452], [8.013, 4.954, 18.402], [6.338, 8.992, 11.888], [10.156, 0.478, 14.25], [2.254, 0.558, 13.023], [7.0, 8.871, 19.01], [1.778, 9.978, 15.162], [2.043, 4.642, 11.187], [5.702, 8.174, 15.613], [8.236, 4.904, 12.552], [8.713, 1.72, 17.679], [9.25, 6.705, 13.943], [2.126, 9.418, 17.168], [9.997, 6.569, 17.769], [8.678, 9.034, 14.519], [7.148, 2.248, 14.582], [4.436, 4.989, 18.034], [6.18, 6.243, 18.15], [6.811, 3.714, 15.537]]}, "structure_after_r2SCAN": {"cell_angstrom": [10.5, 10.5, 29.0], "elements": "Si O Si O O O O O O Si O O O O Si Si O Si O Si O O O O Si O Si Si O O Si O O Si Si Si O O O Si O Si O O O Si Si Si Si O O O O O O O O O O O Si Si O O Si O O Si O O O O Hf O O O O O O O O O O O Hf Hf Hf O Hf O O O O O Hf Hf O O Hf O Hf O O O Hf O O O O Hf Hf O O Hf O O O O Hf Hf O O Hf Hf O O Hf O O Hf O O O Hf Hf O O O Hf O Hf O Hf O O O O O Ce Ce Ce O O O Ce O Al O O O O O Ce O Ce O Al", "tags": "11101010110010101110000110000110000010011010110111100110111000100001110011112122211211121222111221212222121122212221211121121112211112211221222211111111111111111111111", "positions_angstrom": [[8.943, 6.448, 12.329], [10.48, 0.65, 10.044], [2.498, 6.956, 13.326], [9.895, 1.526, 6.069], [3.716, 4.532, 15.747], [2.95, 8.216, 5.347], [2.167, 7.211, 11.726], [3.954, 6.67, 8.772], [3.367, 1.792, 14.983], [3.547, 1.655, 13.39], [7.539, 0.433, 5.3], [5.524, 9.154, 5.272], [10.258, 6.156, 11.387], [8.316, 4.594, 7.712], [9.711, 9.729, 10.468], [4.426, 3.384, 8.595], [3.242, 3.039, 12.602], [7.039, 5.166, 8.61], [1.776, 2.277, 10.48], [0.412, 2.685, 6.612], [1.203, 8.597, 7.258], [1.874, 0.763, 8.236], [1.94, 2.366, 6.195], [5.076, 1.194, 13.048], [7.968, 3.833, 11.383], [10.326, 4.081, 6.047], [7.068, 9.426, 5.742], [8.041, 10.284, 8.342], [0.317, 2.795, 8.241], [5.457, 8.592, 9.933], [2.888, 3.353, 11.073], [9.375, 7.399, 7.292], [2.1, 6.208, 6.841], [9.219, 7.242, 5.675], [4.06, 9.236, 6.001], [2.875, 1.327, 7.046], [4.241, 3.148, 10.194], [3.12, 4.274, 8.266], [8.546, 5.795, 5.35], [6.642, 1.743, 13.093], [7.994, 7.604, 11.714], [1.636, 7.568, 6.068], [6.474, 6.718, 8.338], [5.764, 4.244, 8.241], [7.48, 4.759, 10.114], [4.623, 5.539, 14.775], [8.265, 1.59, 6.177], [5.122, 7.764, 8.593], [1.299, 6.123, 10.909], [5.958, 4.778, 14.339], [8.088, 9.992, 9.95], [0.289, 7.352, 5.142], [3.415, 0.221, 6.002], [9.273, 2.89, 11.213], [2.625, 8.384, 14.046], [9.588, 9.929, 8.006], [6.771, 2.856, 11.901], [3.893, 6.119, 13.443], [9.853, 9.764, 12.036], [7.849, 1.303, 7.756], [10.303, 8.498, 8.056], [2.657, 5.803, 8.316], [1.419, 6.212, 9.286], [7.112, 9.356, 7.374], [8.732, 4.411, 6.168], [4.313, 8.902, 7.552], [8.168, 8.371, 5.14], [0.949, 1.652, 9.218], [1.359, 5.974, 13.899], [10.35, 8.427, 9.695], [4.19, 2.051, 7.692], [7.878, 3.098, 5.676], [4.307, 10.338, 17.935], [6.353, 4.054, 17.088], [2.674, 6.599, 17.91], [0.873, 1.714, 16.198], [0.986, 4.613, 23.758], [2.45, 3.879, 18.27], [4.487, 4.613, 23.758], [0.987, 9.862, 23.758], [9.739, 2.204, 21.749], [4.402, 0.991, 20.051], [10.375, 3.229, 13.925], [7.987, 9.861, 23.758], [6.202, 7.622, 19.691], [2.407, 2.963, 16.388], [6.232, 2.204, 19.625], [4.488, 9.861, 23.758], [2.77, 7.572, 19.718], [6.238, 10.179, 21.938], [6.236, 2.206, 21.749], [9.738, 10.178, 21.938], [1.293, 6.065, 20.098], [7.505, 8.626, 16.175], [10.324, 5.056, 14.712], [2.737, 8.711, 23.329], [4.484, 7.421, 23.696], [0.923, 4.483, 16.25], [9.738, 3.462, 23.331], [4.873, 9.618, 16.222], [4.488, 6.046, 22.228], [7.99, 4.612, 23.759], [7.99, 7.42, 23.699], [4.489, 2.172, 23.705], [1.005, 5.398, 18.261], [2.737, 4.93, 21.94], [6.273, 8.527, 13.825], [4.505, 6.294, 20.059], [9.738, 4.926, 21.936], [6.238, 3.461, 23.332], [9.738, 8.71, 23.329], [7.966, 1.023, 20.035], [0.988, 7.42, 23.702], [4.489, 0.799, 22.233], [2.732, 7.457, 21.744], [6.052, 1.017, 17.97], [0.988, 2.171, 23.704], [4.995, 6.778, 15.762], [9.474, 2.059, 15.684], [0.445, 8.67, 17.751], [2.739, 2.209, 21.75], [8.313, 0.404, 15.681], [9.567, 2.26, 19.539], [2.738, 3.463, 23.333], [0.996, 1.653, 19.887], [7.455, 0.378, 12.729], [2.908, 2.363, 19.625], [6.239, 4.929, 21.94], [6.238, 7.454, 21.746], [7.816, 10.411, 17.648], [7.83, 6.334, 20.058], [10.094, 4.093, 18.838], [7.733, 3.546, 19.599], [7.989, 0.796, 22.231], [0.987, 6.048, 22.228], [9.642, 9.954, 18.188], [4.691, 3.535, 19.465], [7.988, 2.17, 23.7], [0.989, 0.799, 22.232], [1.366, 8.86, 19.459], [7.99, 6.046, 22.229], [9.741, 7.454, 21.746], [6.238, 8.711, 23.328], [2.739, 10.182, 21.941], [8.678, 4.182, 15.759], [3.203, 1.564, 17.739], [4.374, 8.767, 19.193], [10.629, 8.884, 15.631], [0.098, 1.586, 12.413], [8.137, 5.205, 18.287], [6.398, 9.059, 11.855], [10.251, 0.61, 14.185], [2.339, 0.661, 12.953], [7.036, 9.122, 18.887], [1.934, 10.109, 15.116], [2.069, 4.708, 11.146], [5.833, 8.317, 15.583], [8.283, 4.97, 12.512], [8.896, 1.915, 17.611], [9.3, 6.812, 13.883], [2.275, 9.595, 17.095], [10.128, 6.75, 17.653], [8.815, 9.174, 14.5], [7.195, 2.377, 14.482], [4.559, 5.207, 17.935], [6.293, 6.492, 18.038], [6.933, 3.867, 15.424]]}, "run_times": ["melt and quench of 2 cells with the learned potential PET-MAD, 64 runs (167 atoms): 2,063 to 5,557 s each on 4 vCPUs (AMD EPYC, Intel Xeon).", "r²SCAN relaxation, 128 runs (167 atoms): 404 to 10,695 s each on 16 vCPUs (AMD EPYC, Intel Xeon).", "HSE06 single point, 3 runs (167 atoms): 471 to 1,102 s each on 16 vCPUs (AMD EPYC, Intel Xeon)."]}